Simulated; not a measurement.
{"formula": "Ir(SO4)2", "space_group": "C2/m", "property": "Mössbauer parameters", "of": {"nucleus": "193Ir"}, "method": {"name": "r²SCAN+rVV10", "program": "dft", "known_error": "These runs use the DFT code's usual PAW data, as the ground state did."}, "notes": ["The hyperfine field rests on the calculated magnetic order, leaves out its orbital and dipolar parts, which can be as large, and isn't given as a value. It has hardly been tested at this nucleus, and may be several times off.", "Spin–orbit coupling is left out, which can move the gradients at and beside Ir. In our tests it moved some heavy elements' by next to nothing, and Bi's in Bi₂Se₃ by over half.", "The gradients are those of the magnetic state, whose order, uneven filling of the orbitals or slight distortion can give a site a gradient or an asymmetry that the structure's symmetry forbids.", "The gradient at Ir depends on how its open d shell is filled, which spin–orbit coupling, left out here, can change. In our tests on four salts of Fe with nearly degenerate d orbitals, the splittings were mostly 1.6 to 3 times too large.", "The remaining notes are on the crystal's structure and ground state.", "Without a U, the gap in r²SCAN+rVV10 of a compound with moments on an open d shell can be several times too narrow.", "The magnetic orders were compared without spin–orbit coupling, which is strong on Ir, and can change which is lowest.", "r²SCAN+rVV10 can choose the wrong magnetic order, or give one to a crystal that really has none."], "values": {"sites": {"Ir": {"isomer_shift_mm_per_s": -1.41, "quadrupole_splitting_mm_per_s": -4.92, "Vzz_1e21_V_per_m2": -29.4, "asymmetry": 0.73, "Vzz_axis": "at 83° to its shortest bond (to O)", "contact_hyperfine_field_T": null}}}, "structure": {"cell": {"a": 9.508, "b": 6.606, "c": 4.564, "beta": 100.96}, "sites": [["Ir", "2a", 0, 0, 0], ["S", "4i", 0.1981, 0, 0.6572], ["O", "4i", 0.1717, 0, 0.3186], ["O", "4i", 0.3482, 0, 0.76], ["O", "8j", 0.1161, 0.175, 0.7658]], "relaxed_in": "r²SCAN+rVV10", "starting_structure": "a calculated one from the Alexandria database"}, "ground_state": {"method": "r²SCAN+rVV10", "program": "dft", "energy_above_hull_meV_per_atom": 20, "magnetic_order": "antiferromagnetic"}, "notes_on_the_results": {"notes": ["The parameters are for atoms at rest. Velocities are for the γ ray of 73 keV. The splitting has the sign of eQVzz, for the ground level's tabulated quadrupole moment Q of +751 mb (Stone, IAEA, INDC(NDS)-0833, 2021).", "At Ir the calculation gives a contact hyperfine field of size 23.0 T.", "By Löwdin's projections in the DFT code, Ir's d orbitals hold 6.97 electrons, and dxy + dx²−y² − (dxz + dyz)/2 − dz² is −0.22, with z along the axis of Vzz. These counts move charge from anions to cations, so they compare only between sites with like neighbours, and to about 0.03 electron. A positive imbalance makes Vzz more positive, but uneven p orbitals, which aren't counted, often outweigh it.", "The isomer shift is against Ir metal, from the density at the nucleus by a straight line that is fitted to the measured shifts of 7 sites. So few sites make the known error itself unsure, and five of them are complex ions, which we calculated in salts of our own choice.", "The remaining notes are on the crystal's structure and ground state.", "We don't give the band gap with spin–orbit coupling, which is in doubt."]}, "run_times": {"this_property": ["r²SCAN+rVV10 single point with electric field gradients (22 atoms, 144 k-points, spin-polarised): 2.4 min on 4 vCPUs (Intel Xeon).", "r²SCAN+rVV10 single point (22 atoms, 144 k-points, spin-polarised): 39 s on 16 vCPUs (AMD EPYC).", "Together these used 20 vCPU-minutes."]}}